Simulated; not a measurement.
{"formula": "MgGaMoO4", "space_group": "Imma", "property": "surface energy and band edges", "of": {"face": "(0 0 1)", "terminations": ["Ga, with Mg2O4 at 1.03 Å beneath it as cut", "Mo2O4, with Ga at 1.12 Å beneath it as cut"]}, "method": {"name": "r²SCAN+U (U = 2.7 eV on Mo) on a slab, with HSE06 for the band edges that are marked so", "program": "dft"}, "notes": ["The cut breaks 5.6 Ga–O (1.88 Å), 5.6 Mg–O (2.11 Å) and 5.6 Mo–O (2.12 Å) bonds per nm², for the two new faces together.", "The slab's two sides differ, so its energy and stress are their means, and any pair of numbers is in the order of the terminations.", "With a U, the d or f electrons at a face may have several states, and no other was sought.", "The slab is bare and stoichiometric. A learned potential (PET-OMat) chose its cut and starting positions, from which r²SCAN+U relaxed it, with its middle held.", "The remaining notes are on the crystal's structure and ground state.", "The gap in r²SCAN+U may be too narrow, but a U on Mo or W can also open a gap in a crystal that is really a metal.", "r²SCAN+U can choose the wrong magnetic order, or give one to a crystal that really has none."], "caution": "Some of these results are doubtful; see the notes after them.", "values": {"mean_surface_energy_J_per_m2": null, "ionisation_energy_eV": null, "electron_affinity_eV": null}, "structure": {"cell": {"a": 5.904, "b": 6.056, "c": 8.593}, "sites": [["Mg", "4a", 0, 0, 0], ["Ga", "4e", 0, 0.25, 0.62], ["Mo", "4c", 0.25, 0.25, 0.25], ["O", "8h", 0, 0.004, 0.7541], ["O", "8i", 0.2413, 0.25, 0.0038]], "relaxed_in": "r²SCAN+U (U = 2.7 eV on Mo)", "starting_structure": "a calculated one from the Alexandria database", "slab": {"atoms": 140, "thickness_A": 21.5, "surface_cell": {"a": 5.9, "b": 12.11, "gamma": 90.0}}}, "ground_state": {"method": "r²SCAN+U", "program": "dft", "energy_above_hull_meV_per_atom": 0, "magnetic_order": "antiferromagnetic"}, "notes_on_the_results": {"notes": ["Those differ slightly, which adds to the error of any difference between the runs, and can by itself fail a check.", "The slab, or the cell that it's set against, may not have kept the crystal's state of spins and orbitals, since the slab has under a quarter of that cell's gap. So its figures are unreliable, and none is given as a value.", "The remaining notes are on the crystal's structure and ground state.", "A U works against bonds between atoms of Mo or W, and favours moments in their place. In this crystal, atoms of Mo or W have moments, and their polyhedra share edges or faces. Not all such neighbours really bond. But if these do, their moments, their couplings and the gap may be false, and a form with shorter bonds may be more stable. An oxide may also seem much more stable than it is: of 36 with such moments, the U lowered the energy above the hull in 28, and by over 100 meV per atom in 11."], "on_the_method": {"known_error": "None applies, since it gives no value."}}, "run_times": {"this_property": ["The learned potential PET-OMat, first guess at the structure, which DFT may not use (28 atoms): 13 s on 4 vCPUs (AMD EPYC).", "The learned potential PET-OMat, screening and relaxations of candidate slabs, 4 runs: from 84 s (at most 96 atoms, 1 face) to 6.6 min (at most 96 atoms, 7 faces) on 16 vCPUs (AMD EPYC), summing to 16 min.", "r²SCAN+U single point, 26 runs (spin-polarised): from 8 s (28 atoms, 48 k-points) to 45 min (84 atoms, 45 k-points, cell with vacuum) on 16 vCPUs, summing to 2.0 h.", "r²SCAN+U single point, 3 runs (140 atoms, 45 k-points, spin-polarised, cell with vacuum): 11 to 30 min each on 32 vCPUs (Intel Xeon), summing to 71 min.", "r²SCAN+U relaxation in a fixed cell, 11 runs (spin-polarised, cell with vacuum): from 58 s (56 atoms, 9 k-points, 8 steps) to 46 min (140 atoms, 18 k-points, 5 steps) on 16 vCPUs, summing to 1.7 h.", "r²SCAN+U single point with band energies (140 atoms, 45 k-points, bands at 17 k-points, spin-polarised, cell with vacuum): 35 min on 32 vCPUs (Intel Xeon).", "r²SCAN+U single point with band energies (28 atoms, 24 k-points, bands at 1 k-point, spin-polarised): 13 s on 4 vCPUs (AMD EPYC).", "r²SCAN+U single point with band energies, 4 runs (spin-polarised, cell with vacuum): from 6.9 min (140 atoms, 15 k-points, bands at 18 k-points) to 12 min (140 atoms, 8 k-points, bands at 18 k-points) on 16 vCPUs, summing to 33 min.", "HSE06 single point with band energies (28 atoms, 24 k-points, bands at 1 k-point, spin-polarised): 30 s on 16 vCPUs (AMD EPYC).", "PBEsol+U single point (28 atoms, 15 k-points, spin-polarised): 12 s on 4 vCPUs (AMD EPYC).", "HSE06 single point, 6 runs (spin-polarised): from 29 s (28 atoms, 24 k-points) to 35 min (84 atoms, 6 k-points, cell with vacuum) on 16 vCPUs, summing to 65 min.", "r²SCAN+U single point (140 atoms, 8 k-points, spin-polarised, cell with vacuum): 18 min on 32 vCPUs (Intel Xeon).", "Together these used 156 vCPU-hours.", "These runs were for 5 cuts of its faces together."]}}